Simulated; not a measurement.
{"formula": "C17H15BrOS", "space_group": "P2_1", "property": "Bader charges", "method": {"name": "r²SCAN+rVV10, with Bader's analysis of the density", "program": "our DFT code", "known_error": "In our tests on over 100 crystals, our DFT code's and VASP's mean charges of an element differed by 0.01 e in the median, and by about 0.3 e at most, in perchlorates, where our DFT code's match a calculation with all the electrons."}, "notes": ["Sites are numbered by element in the order of the structure's list, and are given only where an element's atoms differ by 0.05 e or more.", "A Bader charge is not an oxidation state: in a salt it's usually smaller, and in an alloy it also counts how the atoms share the space.", "Our own script averages the atoms' charges, and gives any maximum of the density on a bond between two like atoms of a non-metal or metalloid to those atoms.", "The remaining notes are on the crystal's structure and ground state.", "In a crystal of molecules, the gap in r²SCAN+rVV10 was typically 35 to 45% narrower than by G₀W₀ in our tests."], "structure": {"cell": {"a": 5.111, "b": 10.43, "c": 13.313, "beta": 99.36}, "sites": [["C", "2a", -0.0017, 0, 0.3098], ["C", "2a", 0.0305, 0.3196, 0.2481], ["C", "2a", 0.0621, 0.6312, 0.5394], ["C", "2a", 0.0922, 0.1568, 0.8731], ["C", "2a", 0.0754, 0.7721, 0.1186], ["C", "2a", 0.0799, 0.875, 0.1847], ["C", "2a", 0.1284, 0.5243, 0.6025], ["C", "2a", 0.1752, 0.0662, 0.2612], ["C", "2a", 0.1814, 0.6511, 0.4544], ["C", "2a", 0.2321, 0.9853, 0.1802], ["C", "2a", 0.2382, 0.786, 0.045], ["C", "2a", 0.3187, 0.4378, 0.5775], ["C", "2a", 0.3695, 0.5642, 0.4323], ["C", "2a", 0.3958, -0.005, 0.1062], ["C", "2a", 0.3981, 0.8946, 0.0377], ["C", "2a", 0.4396, 0.4573, 0.4928], ["C", "2a", 0.4352, 0.4016, 0.0452], ["H", "2a", 0.0347, 0.1106, 0.799], ["H", "2a", 0.0341, 0.8117, 0.8339], ["H", "2a", 0.073, 0.0871, 0.9324], ["H", "2a", 0.0886, 0.1976, 0.4443], ["H", "2a", 0.0963, 0.4172, 0.2669], ["H", "2a", 0.1317, 0.7954, 0.7114], ["H", "2a", 0.1246, 0.7325, 0.405], ["H", "2a", 0.3014, 0.1834, 0.8796], ["H", "2a", 0.2429, 0.7082, -0.009], ["H", "2a", 0.2638, 0.4638, 0.0236], ["H", "2a", 0.3733, 0.3548, 0.6253], ["H", "2a", 0.4143, 0.8901, 0.5259], ["H", "2a", 0.3635, 0.3071, 0.0632], ["H", "2a", 0.5193, 0.0791, 0.1032], ["H", "2a", 0.5488, 0.4394, 0.1159], ["O", "2a", 0.0618, 0.3833, 0.737], ["S", "2a", 0.3158, 0.2177, 0.2881], ["Br", "2a", 0.468, 0.0912, 0.6846]], "relaxed_in": "r²SCAN+rVV10", "starting_structure": "a measured one from the Crystallography Open Database"}, "values": {"mean_charges_e": {"C": 0.02, "H": 0.05, "O": -1.15, "S": 0.1, "Br": -0.09}, "charges_of_unlike_sites_e": {"C1": 0.44, "C2": -0.13, "C3": -0.03, "C4": -0.02, "C5": 0.04, "C6": 0.43, "C7": 0.01, "C8": -0.12, "C9": 0.01, "C10": 0.0, "C11": -0.05, "C12": -0.03, "C13": -0.13, "C14": -0.02, "C15": 0.0, "C16": 0.02, "C17": -0.01, "H1": 0.03, "H2": 0.05, "H3": 0.03, "H4": 0.09, "H5": 0.06, "H6": 0.06, "H7": 0.08, "H8": 0.04, "H9": 0.02, "H10": 0.02, "H11": 0.09, "H12": 0.08, "H13": 0.03, "H14": 0.04, "H15": 0.02}, "mean_basin_volumes_Å3": {"C": 10.4, "H": 6.6, "O": 13.8, "S": 25.5, "Br": 34.4}}, "ground_state": {"method": "r²SCAN+rVV10", "program": "our DFT code", "energy_above_hull_meV_per_atom": 167, "magnetic_order": "none"}, "notes_on_the_results": {"notes": ["The remaining notes are on the crystal's structure and ground state.", "Its volume ends 7% smaller than in the measured structure from which it began. The calculation leaves out thermal and zero-point expansion."]}, "run_times": {"this_property": ["Our DFT code, r²SCAN+rVV10 single point with Bader charges (70 atoms, 56 k-points): 50 s on 16 vCPUs (Intel Xeon)."]}}